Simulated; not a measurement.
{"formula": "SrRuO3", "space_group": "Pm-3m", "property": "band gap", "method": {"name": "HSE06, without phonons or spin–orbit coupling", "program": "dft"}, "notes": ["HSE06 exaggerates a metal's splitting of the spins, and can make a half-metal of one that really has no such gap, or no moments.", "The calculation keeps the crystal's symmetry, so it could miss a gap that needs orbitals or charges to order, or atoms to pair.", "Spin–orbit coupling, which is left out, can open a gap in a partly filled 4d or 5d shell.", "The remaining notes are on the crystal's structure and ground state.", "A real form can lie above another if it is made at high pressure or temperature. DFT can also misrank two forms, as r²SCAN puts rutile above anatase, and hcp Co above bcc.", "Without a U, r²SCAN can turn an insulating oxide or halide with moments into a metal.", "r²SCAN can give a metal moments that are too large, or that the real one lacks, and can choose the wrong order."], "caution": "Some of these results are doubtful; see the notes after them.", "values": {"band_gap_eV": 0.0, "gap_of_one_spin_eV": 1.41}, "measured": ["Measured on SrRuO3 (Pnma): band gap 0 eV (a metal, no gap).", "Measured on SrRuO3 (phase not stated): band gap 0 eV (metallic, no gap)."], "structure": {"cell": {"a": 3.938}, "sites": [["Sr", "1a", 0, 0, 0], ["Ru", "1b", 0.5, 0.5, 0.5], ["O", "3c", 0, 0.5, 0.5]], "relaxed_in": "r²SCAN", "starting_structure": "a calculated one from the Materials Project"}, "ground_state": {"method": "r²SCAN", "program": "dft", "energy_above_hull_meV_per_atom": 26, "band_gap_eV": 0.0, "magnetic_order": "ferromagnetic"}, "notes_on_the_results": {"notes": ["It is a half-metal in HSE06: the majority spin has a gap of 1.41 eV, with the Fermi level about 1.2 eV above the gap's lower edge.", "In r²SCAN it isn't a half-metal.", "The remaining notes are on the crystal's structure and ground state.", "The crystal lies 26 meV per atom above another structure of this formula, one from the Materials Project in space group Pnma.", "The ground state leaves out spin–orbit coupling, which is strong on Ru, and can change or remove the moments, and with them the order and any gap."], "on_the_method": {"known_error": "In our tests HSE06 and r²SCAN disagreed on which magnets are half-metals, as on Co₂MnSi and Co₂FeSi, and we have no test of one spin's gap against measurement."}}, "run_times": {"this_property": ["HSE06 single point, 2 runs (5 atoms, 256 k-points, spin-polarised): 13 to 22 s each on 16 vCPUs (Intel Xeon).", "PBEsol+U single point, 4 runs (5 atoms, 54 k-points, spin-polarised): 3 to 17 s each on 4 vCPUs (AMD EPYC), summing to 34 s.", "PBEsol+U search for the lowest filling of the orbitals (5 atoms, 54 k-points, spin-polarised, light settings): 50 s on 4 vCPUs (AMD EPYC).", "Together these used 15 vCPU-minutes."]}}